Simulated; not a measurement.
{"formula": "Cs3TlHg2Br8", "space_group": "P-3m1", "property": "Bader charges", "method": {"name": "r²SCAN+rVV10, with Bader's analysis of the density", "program": "our DFT code", "known_error": "In our tests on over 100 crystals, our DFT code's and VASP's mean charges of an element differed by 0.01 e in the median, and by about 0.3 e at most, in perchlorates, where our DFT code's match a calculation with all the electrons."}, "notes": ["Sites are numbered by element in the order of the structure's list, and are given only where an element's atoms differ by 0.05 e or more.", "A Bader charge is not an oxidation state: in a salt it's usually smaller, and in an alloy it also counts how the atoms share the space.", "Our own script averages the atoms' charges, and gives any maximum of the density on a bond between two like atoms of a non-metal or metalloid to those atoms.", "The values leave out spin–orbit coupling.", "The remaining notes are on the crystal's structure and ground state.", "Without spin–orbit coupling, the gap in r²SCAN+rVV10 of a halide of Tl or Pb is typically about 10% too narrow."], "structure": {"cell": {"a": 7.917, "c": 10.379}, "sites": [["Cs", "1a", 0, 0, 0], ["Cs", "2d", "1/3", "2/3", 0.4056], ["Tl", "1b", 0, 0, 0.5], ["Hg", "2d", "1/3", "2/3", 0.8316], ["Br", "2d", "1/3", "2/3", 0.0742], ["Br", "6i", 0.1663, 0.8337, 0.7]], "relaxed_in": "r²SCAN+rVV10", "starting_structure": "a calculated one from the Alexandria database"}, "values": {"mean_charges_e": {"Cs": 0.88, "Tl": 0.66, "Hg": 0.68, "Br": -0.58}, "charges_of_unlike_sites_e": {"Br1": -0.51, "Br2": -0.61}, "mean_basin_volumes_Å3": {"Cs": 43.1, "Tl": 28.7, "Hg": 26.8, "Br": 43.3}}, "ground_state": {"method": "r²SCAN+rVV10", "program": "our DFT code", "energy_above_hull_meV_per_atom": 55, "magnetic_order": "none"}, "run_times": {"this_property": ["Our DFT code, r²SCAN+rVV10 single point with Bader charges (14 atoms, 100 k-points): 39 s on 4 vCPUs (Intel Xeon)."]}}